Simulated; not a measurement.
{"formula": "Ba3NiTa2O9", "space_group": "P-3m1", "property": "relaxed structure and ground state", "method": {"name": "r²SCAN+D4", "program": "dft", "in_general": "The crystal is relaxed with density functional theory in a plane-wave PAW code, using r²SCAN+D4, with spin. That is r²SCAN, a meta-GGA functional, with the D4 correction for dispersion forces. DFT starts from a learned potential's guess (PET-MAD or PET-OMat) where that lies near the starting structure, and from the starting structure too where the guess goes far. A few collinear magnetic orders are tried wherever a moment survives, and the relaxation keeps the starting symmetry unless such an order lowers it. All this is at 0 K, for perfectly ordered crystals, without zero-point energy, spin–orbit coupling or a Hubbard U. D4 adds an attraction between pairs of atoms, whose strength goes by their elements, their numbers of neighbours and their estimated charges, and a term for triples. For many elements the pairs' strength can change abruptly with the number of neighbours, which put steps of up to 40 meV per atom in the energies of their measured crystals as we scaled the cells. Such steps turned up with Be, Na, Mg, K, Ca, Cr, Mn, Fe, Co, Ni, Rb, Sr, Tc, Ru, Pd, In, Sn, Cs, Ba, Eu, Re, Os, Tl and Pb, though seldom with some of them. Smaller ones, of up to about 7 meV per atom, also turned up with some of the other elements, most often Mo and W."}, "notes": ["The dispersion term of r²SCAN+D4 can change abruptly with an atom's number of neighbours. As we scaled measured crystals' cells, this put steps of up to 12 meV per atom in the energies of some with Ni, and of up to 10 meV per atom in the energies of some with Ba. We didn't check this crystal or its elements' references for such a step. One could make its cell and energy wrong."], "values": {"volume_Å3_per_atom": 13.48, "density_g_per_cm3": 8.02, "formation_energy_eV_per_atom": -3.098, "band_gap_eV": 3.16, "least_direct_gap_eV": 3.16, "magnetic_order": "antiferromagnetic", "net_spin_moment_μB_per_formula_unit": 0.0, "largest_atomic_spin_moment_μB": 1.69}, "structure": {"cell": {"a": 5.746, "c": 7.07}, "sites": [["Ba", "1a", 0, 0, 0], ["Ba", "2d", "1/3", "2/3", 0.3389], ["Ni", "1b", 0, 0, 0.5], ["Ta", "2d", "1/3", "2/3", 0.823], ["O", "3e", 0.5, 0, 0], ["O", "6i", 0.171, 0.829, 0.6744]], "relaxed_in": "r²SCAN+D4", "starting_structure": "a measured one from the Crystallography Open Database", "before_relaxation": {"space_group": "P-3m1", "cell": {"a": 5.755, "c": 7.075}, "sites": [["Ba", "1a", 0, 0, 0], ["Ba", "2d", "1/3", "2/3", 0.3365], ["Ni", "1b", 0, 0, 0.5], ["Ta", "2d", "1/3", "2/3", 0.8226], ["O", "3e", 0.5, 0, 0], ["O", "6i", 0.1695, 0.8305, 0.6743]]}}, "measured": ["Measured at an unlisted temperature: a = 5.755 Å and c = 7.075 Å (Lufaso, Chemistry of Materials, 2004; COD 4000402). The relaxed volume is 0.4% smaller. In the measured cell, the relaxed fractional coordinates put every atom within 0.02 Å of its measured place."], "notes_on_the_results": {"notes": ["Relaxed Ba₃NiTa₂O₉: space group P-3m1, 15 atoms in the primitive cell, 13.48 Å³ per atom, 8.02 g/cm³", "Neighbours: Ba1 has 12 O (6 at 2.86 and 6 at 2.87 Å) [BaO₁₂ cuboctahedron]. Ba2 has 12 O (3 at 2.87, 6 at 2.88 and 3 at 2.91 Å) [BaO₁₂ cuboctahedron]. Ni has 6 O at 2.10 Å [NiO₆ octahedron]. Ta has 6 O (3 at 1.93 and 3 at 2.08 Å) [TaO₆ octahedron]. O1 has 2 Ta at 2.08 Å (180° apart) and 4 Ba (2 at 2.87 and 2 at 2.91 Å). O2 has 1 Ta at 1.93 Å, 1 Ni at 2.10 Å (Ta–O–Ni 177°) and 4 Ba (1 at 2.86, 1 at 2.87 and 2 at 2.88 Å). The shortest Ba–Ta distance is 3.42 Å and Ba–Ni 3.51 Å.", "Formation energy: −3.098 eV per atom, from bcc Ba (space group Im-3m), ferromagnetic fcc Ni (space group Fm-3m), bcc Ta (space group Im-3m) and O₂ molecules.", "Magnetism: antiferromagnetic, with no net moment. Spins are opposed in 2/3 of the Ni–Ni pairs at 5.75 Å and in none at 7.07 Å. The spins form alternating (100) layers, 5.0 Å apart. The moments within atomic spheres, whose radii are about 0.4 of each atom's shortest bond and so grow with it, are Ni ±1.69, O2 ±0.04 μB.", "This is the lowest state found from five collinear starts. On the structure relaxed from parallel spins, rougher runs with fewer k-points give the states these energies in meV per Ni, by the share of Ni–Ni pairs that are opposed: this order (2/3 at 5.75 Å and none at 7.07 Å), −2.3; 2/3 at 5.75 Å and all at 7.07 Å, −1.1; none at 5.75 Å and all at 7.07 Å, −1.1; parallel, 0. With the full k-points, and relaxed only where that promised a gain, this state lies 1.4 meV per Ni below parallel spins. This order promised next to none, so its structure is the one to which the parallel start relaxed. The list leaves out the state without moments, which lies at +1870.", "Band gap (r²SCAN+D4): 3.16 eV, direct. That is in the zone of the magnetic cell, which is twice as large as the crystal's primitive cell and folds its bands."]}, "run_times": {"this_calculation": ["r²SCAN+D4 single point, 6 runs: from 3 s (15 atoms, 36 k-points, light settings) to 49 s (30 atoms, 24 k-points, spin-polarised, light settings) on 4 vCPUs, summing to 2.6 min.", "r²SCAN+D4 single point, 4 runs (spin-polarised): from 6 s (30 atoms, 24 k-points, light settings) to 17 s (30 atoms, 144 k-points) on 16 vCPUs (AMD EPYC), summing to 43 s.", "r²SCAN+D4 relaxation (15 atoms, 4×4×4 k-mesh, spin-polarised, 6 steps): 17 s on 16 vCPUs (Intel Xeon).", "r²SCAN+D4 single point with band energies, 2 runs (30 atoms, 144 k-points, spin-polarised): 31 s (bands at 72 k-points) and 33 s (bands at 26 k-points) on 16 vCPUs (AMD EPYC).", "Together these used 44 vCPU-minutes."]}}